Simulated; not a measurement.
{"formula": "PdGaRhO6", "space_group": "P4_2nm", "property": "magnetocrystalline anisotropy and orbital moments", "method": {"name": "r²SCAN with spin–orbit coupling, in the projected form, by second variation, and then self-consistently, without the spins' canting", "program": "dft", "known_error": "Our tests hardly cover such a crystal, and so don't give its error. r²SCAN has no unique form for spins that can tilt. On 60 random magnets with small cells, in the DFT code but with older PAW data and coarser k-meshes, the spin–orbit part in its multicollinear form, which we trust less, differed from the projected form's by a median of 21%, and had the other sign for 6."}, "notes": ["With 4d and 5d ions we have set three insulators against measurements, whose sizes are uncertain by a factor of two or three. For SrRu₂O₆ and NaOsO₃ r²SCAN gave the measured easy axis, but a smaller size, by up to about five times, or fifteen with canting left out. For (NH₄)₂ReF₆, with rubidium standing in for its ammonium, it gave about twice the size that a powder's susceptibility suggests, and the other sign.", "The anisotropy is for 0 K, and includes the dipolar energy. We haven't tested the orbital moments against measurements.", "An element's sites are numbered as they come in the structure.", "The remaining notes are on the crystal's structure and ground state.", "r²SCAN can choose the wrong magnetic order, or give one to a crystal that really has none."], "caution": "The crystal's structure or ground state is in some doubt; see the notes after the results.", "structure": {"cell": {"a": 4.506, "c": 9.163}, "sites": [["Pd", "2a", 0, 0, 0], ["Ga", "2a", 0, 0, 0.332], ["Rh", "2a", 0, 0, 0.6645], ["O", "4c", 0.1904, 0.1904, 0.4981], ["O", "4c", 0.1927, 0.1927, 0.8302], ["O", "4c", 0.1961, 0.1961, 0.1688]], "relaxed_in": "r²SCAN", "starting_structure": "a calculated one from the Alexandria database"}, "values": {"anisotropy_constant_MJ_per_m3": 3.36, "anisotropy_energy_meV_per_magnetic_atom": 1.9, "easy_axis": "c", "direction_is_clear_of_the_known_error": null, "orbital_moments_μB": {"spins along c": {"Pd": 0.007, "Rh": 0.043, "O1": 0.007, "O2": 0.007, "O3": 0.008}, "spins along a": {"Pd": 0.004, "Rh": 0.024, "O1": 0.004, "O2": 0.004, "O3": 0.001}}}, "ground_state": {"method": "r²SCAN", "program": "dft", "energy_above_hull_meV_per_atom": 48, "magnetic_order": "antiferromagnetic"}, "notes_on_the_results": {"notes": ["In the calculated order, spins are opposed in all of the Rh–Rh pairs at 4.51 Å and in half at 5.58 Å. The real crystal's pattern can be another.", "These values may be far off, even in sign, since it is an insulator whose Rh has 3 of one spin's d orbitals, and 1 of the other's, over 80% full. If its 4d or 5d ion has four d electrons, as its orbitals' occupations suggest, spin–orbit coupling may really cancel the moment.", "Spin–orbit coupling is added to the collinear state by second variation, and then self-consistently. In r²SCAN the spin moments within atomic spheres are Pd ±0.04, Rh ±0.72, O1 ±0.12, O2 ±0.12, O3 ±0.11 μB. Without spin–orbit coupling, and on a rough k-mesh, the gap is about 0.3 eV. With the coupling, the narrowest in the self-consistent runs is 0.32 eV.", "The easy axis comes out as c. Spins at right angles to it, along a, cost 1.95 meV per magnetic atom more, so K = 3.36 MJ/m³, to within about 0.01 from the k-points and their smearing.", "In meV per magnetic atom, the energy along a less that along c is made of +1.96 from spin–orbit coupling in second variation, −0.01 from making it self-consistent and +0.00 from the dipolar fields between the atoms (without a sample's shape). Half the change in each element's spin–orbit energy is Pd −0.06, Ga −0.01, Rh +2.10, O +0.00. That splits what two elements cause together equally between them, and would add up to the first part if second order were exact.", "Orbital moments are means over a site's atoms, projected on orthogonalised (Löwdin) atomic orbitals, in second variation, and positive where parallel to the atom's spin.", "The dipolar part is summed over the spin density of the run without spin–orbit coupling. It leaves out each atom's field on itself, taking an atom to be all the points that lie nearest to it.", "In its projected form, r²SCAN sees the spin density only along the direction that is being tested, so a tilt of the spins away from that direction has no exchange field. Symmetry lets the spins cant when they lie along some of these directions. The projected form leaves out the energy of that canting, which can exceed the whole anisotropy, and reverse its sign. Second variation in the multicollinear form, which includes canting but can also give an ion a false anisotropy, above all one of spin ½, would make the whole energy along a less that along c +1.37 meV per magnetic atom, in place of +1.95.", "The finest k-mesh has 600 points, with a smearing of 0.05 eV. The directions are compared by their free energies at that smearing. The PAW data and the cutoff, of 594 eV, are the defaults of the DFT code.", "The remaining notes are on the crystal's structure and ground state.", "Without a U, the gap in r²SCAN of a compound with moments on an open d shell can be several times too narrow.", "The ground state leaves out spin–orbit coupling, which is strong on Rh, and can change or remove the moments, and with them the order and any gap."]}, "run_times": {"this_property": ["r²SCAN single point (36 atoms, 75 k-points, spin-polarised): 10 s on 16 vCPUs (Intel Xeon).", "NumPy and SciPy, dipolar sum over the spin density: 8 s on 16 vCPUs (Intel Xeon).", "r²SCAN single point with force-theorem magnetic anisotropy, continued from the converged state (36 atoms, 75 k-points, 600-point k-mesh for the non-self-consistent bands, spin-polarised): 2.4 min on 16 vCPUs (Intel Xeon).", "r²SCAN+SOC single point, 2 runs (36 atoms, 600 k-points, non-collinear): 2.4 to 4.2 min each on 16 vCPUs (Intel Xeon).", "r²SCAN single point with force-theorem magnetic anisotropy (36 atoms, 75 k-points, 600-point k-mesh for the non-self-consistent bands, spin-polarised): 2.8 min on 16 vCPUs (Intel Xeon).", "Together these used 3.2 vCPU-hours."]}}